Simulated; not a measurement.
{"formula": "TlCuSe2", "space_group": "I-42d", "property": "relaxed structure and ground state", "method": {"name": "optB86b-vdW", "program": "VASP 6.6.1", "in_general": "The crystal is relaxed with density functional theory in VASP, a plane-wave PAW code, using optB86b-vdW, a nonlocal van der Waals functional, with spin. DFT starts from a learned potential's guess (PET-MAD or PET-OMat) where that lies near the starting structure, and from the starting structure too where the guess goes far. A few collinear magnetic orders are tried wherever a moment survives, and the relaxation keeps the starting symmetry unless such an order lowers it. All this is at 0 K, for perfectly ordered crystals, without zero-point energy, spin–orbit coupling or a Hubbard U. VASP gives the energies, forces and stresses, and our own optimiser moves the atoms and the cell, with the stress corrected for the finite cutoff."}, "structure": {"cell": {"a": 5.911, "c": 11.909}, "sites": [["Tl", "4a", 0, 0, 0], ["Cu", "4b", 0, 0, 0.5], ["Se", "8d", 0.2988, 0.25, 0.125]], "relaxed_in": "optB86b-vdW", "starting_structure": "a measured one from the Crystallography Open Database", "before_relaxation": {"space_group": "I-42d", "cell": {"a": 5.844, "c": 11.623}, "sites": [["Tl", "4a", 0, 0, 0], ["Cu", "4b", 0, 0, 0.5], ["Se", "8d", 0.27, 0.25, 0.125]]}}, "values": {"volume_Å3_per_atom": 26.01, "density_g_per_cm3": 6.8, "formation_energy_eV_per_atom": -0.184, "band_gap_eV": 0.0, "magnetic_order": "none"}, "measured": ["Measured at an unlisted temperature: a = 5.844 Å and c = 11.623 Å (Hahn et al., Zeitschrift für anorganische und allgemeine Chemie 271, 153, 1953; COD 1542209). The relaxed volume is 4.8% larger. In the measured cell, the relaxed fractional coordinates put every atom within 0.17 Å of its measured place."], "notes_on_the_results": {"notes": ["Relaxed TlCuSe₂: space group I-42d, 8 atoms in the primitive cell, 26.01 Å³ per atom, 6.80 g/cm³", "Neighbours: Tl has 4 Se at 2.74 Å [TlSe₄ tetrahedron, angles 107 to 114°]. Cu has 4 Se at 2.41 Å [CuSe₄ tetrahedron, angles 104 to 112°]. Se has 2 Cu at 2.41 Å (121° apart) and 2 Tl at 2.74 Å.", "DFT ends in this structure both from the starting structure and from a learned potential's guess.", "Formation energy: −0.184 eV per atom, from hcp Tl (space group P6_3/mmc), fcc Cu (space group Fm-3m) and trigonal Se (space group P3_121).", "Magnetism: no moments. No lower state came from starting with parallel spins.", "Band gap (optB86b-vdW): none, as the valence and conduction bands overlap, by at least 0.11 eV. The density of states at the Fermi level, averaged over about 0.1 eV, is 0.09 per eV per atom."]}, "run_times": {"this_calculation": ["VASP, optB86b-vdW single point, 5 runs (8 atoms): from 35 s (147 k-points, light settings) to 93 s (147 k-points, spin-polarised, light settings) on 16 vCPUs, summing to 4.4 min.", "The learned potential PET-OMat, finite-difference Hessian to precondition DFT's relaxation, 2 runs (8 atoms): 8 s each on 4 vCPUs (Intel Xeon).", "VASP, optB86b-vdW relaxation, 2 runs (8 atoms): 2.0 min (36 k-points, 5 steps) and 2.6 min (5×5×5 k-mesh, 3 steps) on 16 vCPUs.", "VASP, optB86b-vdW single point with band energies (8 atoms, 245 k-points, bands at 282 k-points): 3.9 min on 16 vCPUs (AMD EPYC).", "Together these used 3.5 vCPU-hours."]}}